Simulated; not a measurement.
{"formula": "Cu3NiF6", "space_group": "P-1", "property": "magnetic ground state among collinear orders", "method": {"name": "r²SCAN+U (U = 2.4 eV on Ni)", "program": "dft", "known_error": "On oxides and halides with a U in our tests, it told rightly whether a magnet has a net moment or is an antiferromagnet in 158 of 184, missed measured ordered moments by 0.3 μB on average, and gave an order to 10 of 11 that really have none. Its competing phases and elements may have used one too. Put on one zero, their energies agreed within 0.13 meV per atom in nine of ten, but about one magnetic run in fifty ended in another state."}, "notes": ["The moments are spins alone, and a site's is that within a sphere whose radius is about 0.4 of its atom's shortest bond.", "A label such as Cu2 counts that element's sites, in the structure's order."], "caution": "Some of these results are doubtful; see the notes after them.", "values": {"magnetic_order": "antiferromagnetic", "kind_of_order_is_decided_in_this_method": false, "net_moment_μB_per_formula_unit": 0.0, "site_moments_μB": {"Cu2": [0.41, -0.41], "Cu3": [0.41, -0.41], "Ni": [1.73, -1.73], "F2": [0.07, -0.07], "F3": [0.06, -0.06]}, "list_of_orders": [{"order": "the ground state's order (spins opposed in none of the Cu2–Ni pairs at 2.97 Å, half of the Cu3–Ni pairs at 3.60 Å and none of the Cu2–Cu3 pairs at 3.62 Å)", "energy_meV_per_magnetic_atom": -1.9}, {"order": "spins opposed in all of the Cu2–Ni pairs at 2.97 Å, all of the Cu3–Ni pairs at 3.60 Å and none of the Cu2–Cu3 pairs at 3.62 Å", "energy_meV_per_magnetic_atom": -1.0}, {"order": "parallel spins", "energy_meV_per_magnetic_atom": 0}]}, "structure": {"cell": {"a": 4.465, "b": 5.649, "c": 5.936, "alpha": 112.75, "beta": 99.4, "gamma": 89.95}, "sites": [["Cu", "1a", 0, 0, 0], ["Cu", "1c", 0, 0.5, 0], ["Cu", "1f", 0.5, 0, 0.5], ["Ni", "1g", 0, 0.5, 0.5], ["F", "2i", 0.2054, 0.1709, 0.3268], ["F", "2i", 0.2272, 0.6964, 0.3529], ["F", "2i", 0.2681, 0.6018, 0.828]], "relaxed_in": "r²SCAN+U (U = 2.4 eV on Ni)", "starting_structure": "a calculated one from the Alexandria database"}, "ground_state": {"method": "r²SCAN+U", "program": "dft", "energy_above_hull_meV_per_atom": 183}, "notes_on_the_results": {"notes": ["By their coarse meshes of k-points, the list's energies can be several meV off.", "The magnetic order is undecided, since the lowest states are too close to rank with confidence. One of them has a net moment of 1.0 μB per formula unit, and the values are for another. Spins are parallel out to 2.97 Å, and opposed in half of the Cu3–Ni pairs at 3.60 Å and in none of the Cu2–Cu3 pairs at 3.62 Å. The spins form alternating (1 −1 0) layers, 3.5 Å apart.", "This is the lowest state found from 14 collinear starts. The list's distances and energies, per magnetic atom, are from rougher runs with fewer k-points, on the structure relaxed from parallel spins. With the full k-points, and relaxed only where that promised a gain, this state lies 1.8 meV per magnetic atom below parallel spins. Relaxing this order promised next to no gain, so its structure is the one to which the parallel start relaxed. The list leaves out further states, from +2.4 up. The atoms that count as magnetic here are 2/3 of the Cu and all of the Ni.", "The electrons with a U may settle in several states, and this is the lowest that a search found in this cell.", "The crystal comes out as a metal with its U, which suits insulators: a U favours moments, and an order of charges or orbitals that would open a gap can be missed."]}}